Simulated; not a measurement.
{"formula": "Ba2TmRuO6", "space_group": "Fm-3m", "property": "lattice thermal conductivity", "of": {"temperature_K": 300}, "method": {"name": "the phonons' Boltzmann equation with three-phonon, four-phonon and isotope scattering but none by spins, and wave-like tunnelling between branches, on forces from r²SCAN", "program": "Our DFT code, phono3py 4.13 and FourPhonon 1.3, with our own scripts for the force constants", "known_error": "In our test of r²SCAN near 300 K on 44 crystals that are bonded in three dimensions, it lay typically 13% above single crystals' measured values and 50% above polycrystals', and one in ten was off by a factor of 2. None of those was a metal or a magnet, or held hydrogen."}, "notes": ["The crystal is taken as perfectly ordered, and any mixing of its elements on one kind of site, as in a solid solution, would usually lower the conductivity, and greatly if their masses differ widely.", "The conductivity is a mean over directions, for the perfect lattice as it is at 0 K, whether or not that survives to this temperature.", "The force constants were fitted to the forces in 26 randomly displaced supercells, with Born charges found by perturbation theory in our DFT code with PBEsol+U, on the crystal as relaxed in that, with a U of 3.5 eV on Ru.", "The strongest bonds set the cubic forces' share, which says little of a loosely held atom.", "The carriers' medians are weighted by the heat that each mode carries, and that of the free path needn't be the product of the other two. These medians follow whichever modes still carry the heat, so more scattering can raise them.", "Branches are counted from the lowest at each wavevector.", "The phonons' mesh has 729 wavevectors, and a listed mode's share of the heat is that of all its equivalent wavevectors together. The modes nearest Γ also stand for the longer waves that the mesh misses, so their shares, and those of the lowest frequencies, depend on the mesh.", "Tunnelling between branches is in the conductivity, and is left out of the shares of the heat and of the medians.", "The 4f levels of Tm, which scatter phonons and hold heat in a real crystal, are left out.", "The heat capacity and the diffusivity too are the vibrations' alone.", "Wavevectors q are in the reciprocal axes of the conventional cell.", "Our tests of these vibrations against measurement had no crystal with a partly filled 4f shell in the core.", "The remaining notes are on the crystal's structure and ground state.", "Tm is calculated as trivalent, with its 4f electrons held in the core, so their moment and levels are left out. Its PAW file is pslibrary's, regenerated with an added f projector that was set by agreement with VASP.", "Tm's empty 4f level may really lie below the conduction band, and narrow the gap.", "r²SCAN can choose the wrong magnetic order, or give one to a crystal that really has none."], "caution": "The crystal's structure or ground state is in some doubt; see the notes after the results.", "structure": {"cell": {"a": 8.291}, "sites": [["Ba", "8c", 0.25, 0.25, 0.25], ["Tm", "4a", 0, 0, 0], ["Ru", "4b", 0.5, 0.5, 0.5], ["O", "24e", 0.2637, 0, 0]], "relaxed_in": "r²SCAN", "starting_structure": "a calculated one from the Materials Project"}, "values": {"conductivity_W_per_m_K": 7.7, "isotopically_pure_conductivity_W_per_m_K": 7.8, "conductivity_in_100_nm_grains_W_per_m_K": 5.4, "frequency_below_which_heat_is_carried_in_100_nm_grains_cm-1": {"50%": 126, "90%": 220}, "percent_of_heat_by_the_lowest_three_branches_in_100_nm_grains": 40, "lattice_thermal_diffusivity_mm2_per_s": 3.2, "isochoric_heat_capacity_MJ_per_m3_K": 2.4, "heat_carriers": {"median_free_path_nm": 20, "median_speed_km_per_s": 2.8, "median_lifetime_ps": 11, "percent_of_heat_capacity_that_carries_half_the_heat": 1.8}, "frequency_below_which_heat_is_carried_cm-1": {"50%": 83, "90%": 175}, "percent_of_heat_by_frequency_cm-1": {"0 to 50": 30, "50 to 100": 27, "100 to 150": 23, "150 to 200": 12, "200 to 250": 2, "250 to 300": 2, "over 300": 4}, "percent_of_heat_by_branch": {"1": 16, "2": 16, "3": 24, "4": 1, "5": 0, "6": 1, "7 to 30": 42}, "modes_that_carry_the_most_heat": [{"branch": 3, "at": "q = (1/9, 1/9, 1/9)", "equivalent_wavevectors": 8, "frequency_cm-1": 45, "speed_km_per_s": 5.6, "lifetime_ps": 40, "percent_of_heat": 9.5}, {"branch": 3, "at": "q = (2/9, 0, 0)", "equivalent_wavevectors": 6, "frequency_cm-1": 55, "speed_km_per_s": 5.6, "lifetime_ps": 30, "percent_of_heat": 5.1}, {"branch": 1, "at": "q = (1/9, 1/9, 1/9)", "equivalent_wavevectors": 8, "frequency_cm-1": 28, "speed_km_per_s": 3.4, "lifetime_ps": 46, "percent_of_heat": 4.2}, {"branch": 2, "at": "q = (1/9, 1/9, 1/9)", "equivalent_wavevectors": 8, "frequency_cm-1": 28, "speed_km_per_s": 3.4, "lifetime_ps": 46, "percent_of_heat": 4.2}, {"branch": 3, "at": "q = (1/3, 1/9, 1/9)", "equivalent_wavevectors": 24, "frequency_cm-1": 83, "speed_km_per_s": 4.3, "lifetime_ps": 14, "percent_of_heat": 4.1}, {"branch": 3, "at": "q = (2/9, 2/9, 0)", "equivalent_wavevectors": 12, "frequency_cm-1": 72, "speed_km_per_s": 4.9, "lifetime_ps": 15, "percent_of_heat": 3.2}, {"branch": 2, "at": "q = (1/3, 1/9, 1/9)", "equivalent_wavevectors": 24, "frequency_cm-1": 48, "speed_km_per_s": 2.8, "lifetime_ps": 18, "percent_of_heat": 2.4}, {"branch": 1, "at": "q = (2/9, 0, 0)", "equivalent_wavevectors": 6, "frequency_cm-1": 28, "speed_km_per_s": 3.0, "lifetime_ps": 47, "percent_of_heat": 2.2}], "heat_capacity_weighted_anharmonic_linewidth_percent_of_frequency": 1.5, "cubic_forces_at_classical_thermal_displacements_percent_of_harmonic": 16, "four_phonon_percent_of_heat_carrying_phonons_scattering": 13, "tunnelling_percent_of_conductivity": 3}, "ground_state": {"method": "r²SCAN", "program": "our DFT code", "energy_above_hull_meV_per_atom": 0, "magnetic_order_without_4f_moments": "antiferromagnetic"}, "notes_on_the_results": {"notes": ["The forces are those of the antiferromagnetic state that was calculated, at 0 K. Its spins then have less symmetry than the crystal, so the fit averages the force constants over their domains, and misses the harmonic forces by 1.6%. Heat that the spins carry is left out, and so is their scattering of phonons. That scattering would lower the lattice's part, above all where the spins are disordered. In our test at 300 K, MnF₂, MnO and MnTe, and NiO and Fe₂O₃ with a U, came out at 0.7 to 1.4 times their measured conductivities, but Cr₂O₃ at 3.4 times.", "The conductivity would be 17% higher without four-phonon scattering, and unchanged in the relaxation-time approximation.", "Our own correction for the longest sound waves, which phono3py's mesh samples poorly, gives 13% of the conductivity.", "The grains' walls are taken to scatter every phonon. The conductivity in grains includes 0.25 W/(m K) of tunnelling, which was calculated again with the walls' scattering added to the modes' widths.", "Tunnelling isn't calculated again for the mean values without four-phonon scattering and with one isotope of each element, but is held at 0.26 W/(m K).", "By the fitted force constants, the lowest optical mode at Γ is 98 cm⁻¹, with 100% of its kinetic energy on O; and the lowest mode of the waves that double the cell, at L, is 83 cm⁻¹, moving the atoms mostly across the wavevector, with 79% of its kinetic energy on Ba and 19% on Tm. A mode can be low because its atoms are heavy, so these shares needn't show which atom is held most loosely.", "A separate calculation of its harmonic spectrum, by frozen waves, found no imaginary mode at its own wavevectors.", "The remaining notes are on the crystal's structure and ground state.", "Without a U, the gap in r²SCAN of a compound with moments on an open d shell can be several times too narrow.", "The ground state leaves out spin–orbit coupling, which is strong on Ru, and can change or remove the moments, and with them the order and any gap."]}, "run_times": {"this_property": ["Drawing of randomly displaced supercells: 1 s on 4 vCPUs (AMD EPYC).", "Our DFT code, r²SCAN single point, 30 runs (spin-polarised): from 18 s (60 atoms, 2×2×2 k-mesh) to 2.3 min (100 atoms, 12 k-points) on 16 vCPUs, summing to 23 min.", "Our DFT code, PBEsol+U single point, 2 runs (20 atoms, spin-polarised): 11 s (36 k-points) and 27 s (150 k-points) on 4 vCPUs (AMD EPYC).", "Our DFT code, PBEsol+U single point (20 atoms, 256 k-points, spin-polarised): 17 s on 16 vCPUs (AMD EPYC).", "Our DFT code, PBEsol+U relaxation (20 atoms, 64 k-points, spin-polarised, 6 steps): 42 s on 16 vCPUs (AMD EPYC).", "Our DFT code, PBEsol+U single point with band energies (20 atoms, 150 k-points, bands at 68 k-points, spin-polarised): 23 s on 16 vCPUs (AMD EPYC).", "Our DFT code, PBEsol+U single point with band energies (20 atoms, 150 k-points, bands at 12 k-points, spin-polarised): 24 s on 4 vCPUs (AMD EPYC).", "Our DFT code, PBEsol+U DFPT permittivity and Born charges with their ground state (20 atoms, 96 k-points, 384-point k-mesh for the field's response in a reduced basis, spin-polarised): 3.4 min on 16 vCPUs (AMD EPYC).", "phono3py and FourPhonon, phonon Boltzmann transport with three-phonon scattering and randomly sampled four-phonon processes, after a fit of force constants to given forces (10 atoms, 729 three-phonon q-points): 7.4 min on 16 vCPUs (AMD EPYC).", "Together these used 9.4 vCPU-hours."]}}